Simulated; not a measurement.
{"formula": "Ba5Mg", "space_group": "Cmmm", "property": "Bader charges", "method": {"name": "r²SCAN, with Bader's analysis of the density", "program": "our DFT code", "known_error": "In our tests on over 100 crystals, our DFT code's and VASP's mean charges of an element differed by 0.01 e in the median, and by about 0.3 e at most, in perchlorates, where our DFT code's match a calculation with all the electrons."}, "notes": ["Sites are numbered by element in the order of the structure's list, and are given only where an element's atoms differ by 0.05 e or more.", "A Bader charge is not an oxidation state: in a salt it's usually smaller, and in an alloy it also counts how the atoms share the space.", "Our own script averages the atoms' charges, and gives any maximum of the density on a bond between two like atoms of a non-metal or metalloid to those atoms."], "caution": "Some of these results are doubtful; see the notes after them.", "values": {"mean_charges_e": null}, "structure": {"cell": {"a": 6.287, "b": 16.618, "c": 6.386}, "sites": [["Ba", "2a", 0, 0, 0], ["Ba", "4i", 0, 0.3457, 0], ["Ba", "4j", 0, 0.147, 0.5], ["Mg", "2c", 0.5, 0, 0.5]], "relaxed_in": "r²SCAN", "starting_structure": "a calculated one from the Alexandria database"}, "ground_state": {"method": "r²SCAN", "program": "our DFT code", "energy_above_hull_meV_per_atom": 67, "magnetic_order": "ferrimagnetic", "kind_of_order_is_decided_in_this_method": false}, "notes_on_the_results": {"notes": ["A run for this analysis departs from the ground state's: a moment differs by 0.30 μB. So one of the two isn't converged, or they are in different states. For that reason its figures, which follow, don't count as the crystal's values.", "Bader charges, in e, as each element's mean: Ba +0.35 and Mg −1.73.", "Where an element's atoms differ, their charges by site are: Ba1 −0.21, Ba2 +0.56 and Ba3 +0.41.", "The atoms' regions have mean volumes, in Å³, of: Ba 52.6 and Mg 70.7.", "The remaining notes are on the crystal's structure and ground state.", "Another structure of this formula, one from Alexandria in space group P4/mmm, lies 58 meV per atom below the crystal.", "The magnetic order is undecided, since a rougher run with opposed spins, which are slight within the atomic spheres, ended near or below parallel spins and wasn't followed up. DFT often gives a metal weak moments that the real one lacks, so this one's may not be real."]}, "run_times": {"this_property": ["Our DFT code, r²SCAN single point with Bader charges, 2 runs (6 atoms, 270 k-points, spin-polarised): 58 s to 2.9 min each on 16 vCPUs (Intel Xeon)."]}}